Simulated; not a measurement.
{"formula": "CaAgBiTe3", "space_group": "P2_1/m", "property": "band gap", "method": {"name": "HSE06, without phonons or spin–orbit coupling, but for the values that name the coupling", "program": "dft", "known_error": "In our tests on 56 compounds of Tl, Pb or Bi, HSE06 without spin–orbit coupling missed the measured gap by 0.5 eV on average, and was usually too wide."}, "notes": ["HSE06's band edges were sought on its k-mesh, at points where the ground state's bands lie at or near their edges, and where its own levels pointed to a narrower gap. So a place that symmetry doesn't fix is usually taken from those bands, and is only rough.", "The change that spin–orbit coupling makes to the gap is from HSE06 made self-consistent with it.", "The gap with the coupling is the one to compare with measurement.", "In our tests on 16 gaps under 4 eV, HSE06 with the coupling was 0.2 eV narrower than measured on average, and it can be 1 eV narrower in an ionic crystal.", "Coordinates of k are in the reciprocal axes of the conventional cell.", "The remaining notes are on the crystal's structure and ground state.", "The ground state's two gaps alone don't show whether spin–orbit coupling has inverted the bands."], "structure": {"cell": {"a": 8.813, "b": 4.363, "c": 9.788, "beta": 101.76}, "sites": [["Ag", "2e", 0.076, 0.25, 0.0784], ["Ca", "2e", 0.1798, 0.25, 0.7581], ["Bi", "2e", 0.6705, 0.25, 0.6613], ["Te", "2e", 0.0892, 0.25, 0.3765], ["Te", "2e", 0.5862, 0.25, 0.3394], ["Te", "2e", 0.7392, 0.25, 0.9926]], "relaxed_in": "r²SCAN+rVV10", "starting_structure": "a calculated one from the Alexandria database"}, "values": {"band_gap_eV": 1.45, "gap_type": "indirect", "valence_top_at": "Γ", "conduction_bottom_at": "near k = (0.53, 0, −0.25)", "least_direct_gap_eV": 1.56, "least_direct_gap_at": "near k = (0.53, 0, −0.29)", "band_gap_with_spin_orbit_eV": 0.53, "least_direct_gap_with_spin_orbit_eV": 0.63}, "ground_state": {"method": "r²SCAN+rVV10", "program": "dft", "energy_above_hull_meV_per_atom": 64, "band_gap_eV": 1.16, "band_gap_with_spin_orbit_eV": 0.32, "magnetic_order": "none"}, "run_times": {"this_property": ["HSE06 single point with band energies, 3 runs (12 atoms): from 20 s (12 k-points, bands at 7 k-points) to 41 s (48 k-points, bands at 6 k-points) on 16 vCPUs (AMD EPYC), summing to 91 s.", "HSE06+SOC single point with band energies (12 atoms, 30 k-points, bands at 3 k-points): 2.0 min on 32 vCPUs (AMD EPYC).", "Together these used 87 vCPU-minutes."]}}